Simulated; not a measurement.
{"formula": "Lu", "space_group": "P6_3/mmc", "property": "magnetic order and moments", "units": {"net spin moment": "μB per formula unit", "spin moment of Lu": "μB"}, "notes": ["An atom's calculated moment is the spin within a sphere whose radius is about 0.4 of its shortest bond. That isn't what is measured: in an ionic crystal it leaves out part of the ion's spin, a tenth in one test. So no difference from a measured moment is worked out.", "The measured volume is a single paper's, mostly at room temperature, and other papers' can differ from it by 1 or 2%.", "A ground state's magnetic order is among collinear orders.", "A ground state's net spin moment is of the spins alone.", "A ground state's spin moment of Lu is of the spin within an atomic sphere.", "A hybrid's magnetic order is among a few collinear orders from r²SCAN's search.", "The starting structure is a measured one from the Crystallography Open Database, with 2 atoms in the primitive cell.", "Each ground state has the lowest of a few collinear magnetic orders, which needn't be the real crystal's.", "A method without structure_from relaxed the crystal itself. Its time sums all of its runs on this crystal, with any search of magnetic orders. A method with structure_from starts from that ground state, whose runs its time leaves out, and so does one with relaxed_again_from, which then relaxes the crystal by its own method. Runs on elements and free atoms, which many crystals share, are mostly left out too. Machines differ, so like runs' times can differ severalfold. K-points are counted before symmetry."], "calculated": {"the local density approximation": [{"method": "LDA", "program": "our DFT code", "values": {"magnetic order": "none", "net spin moment": 0.0, "spin moment of Lu": 0.0}, "volume_above_measured_percent": -12.5, "vCPU_hours": 0.096, "longest_run": "Our DFT code, LDA single point (4 atoms, 784 k-points, spin-polarised, light settings): 19 s on 4 vCPUs (AMD EPYC)"}], "GGAs": [{"method": "AM05", "program": "VASP 6.6.1", "values": {"magnetic order": "none", "net spin moment": 0.0, "spin moment of Lu": 0.0}, "volume_above_measured_percent": -6.1}, {"method": "BLYP", "program": "our DFT code", "values": {"magnetic order": "none", "net spin moment": 0.0, "spin moment of Lu": 0.0}, "volume_above_measured_percent": 0.3, "vCPU_hours": 0.17, "longest_run": "Our DFT code, BLYP single point (4 atoms, 576 k-points, spin-polarised, light settings): 74 s on 4 vCPUs (Intel Xeon)"}, {"method": "PBE", "program": "our DFT code", "values": {"magnetic order": "none", "net spin moment": 0.0, "spin moment of Lu": 0.0}, "volume_above_measured_percent": -2.1, "vCPU_hours": 0.17, "longest_run": "Our DFT code, PBE single point (4 atoms, 576 k-points, spin-polarised, light settings): 75 s on 4 vCPUs (Intel Xeon)"}, {"method": "PBEsol", "program": "our DFT code", "values": {"magnetic order": "none", "net spin moment": 0.0, "spin moment of Lu": 0.0}, "volume_above_measured_percent": -7.5, "vCPU_hours": 0.1, "longest_run": "Our DFT code, PBEsol relaxation (2 atoms, 2,025 k-points, 5 steps): 18 s on 4 vCPUs (Intel Xeon)"}, {"method": "revPBE", "program": "our DFT code", "values": {"magnetic order": "none", "net spin moment": 0.0, "spin moment of Lu": 0.0}, "volume_above_measured_percent": 1.2, "vCPU_hours": 0.18, "longest_run": "Our DFT code, revPBE single point (4 atoms, 576 k-points, spin-polarised, light settings): 76 s on 4 vCPUs (Intel Xeon)"}, {"method": "RPBE", "program": "our DFT code", "values": {"magnetic order": "none", "net spin moment": 0.0, "spin moment of Lu": 0.0}, "volume_above_measured_percent": 2.5, "vCPU_hours": 0.32, "longest_run": "Our DFT code, RPBE relaxation (2 atoms, 4,332 k-points, spin-polarised, 3 steps): 69 s on 4 vCPUs (AMD EPYC)"}], "GGAs with dispersion forces": [{"method": "BEEF-vdW", "program": "VASP 6.6.1", "values": {"magnetic order": "none", "net spin moment": 0.0, "spin moment of Lu": 0.0}, "volume_above_measured_percent": -1.3}, {"method": "optB86b-vdW", "program": "VASP 6.6.1", "values": {"magnetic order": "none", "net spin moment": 0.0, "spin moment of Lu": 0.0}, "volume_above_measured_percent": -6.1}, {"method": "optB88-vdW", "program": "VASP 6.6.1", "values": {"magnetic order": "none", "net spin moment": 0.0, "spin moment of Lu": 0.0}, "volume_above_measured_percent": -5.2}, {"method": "PBE+D3", "program": "our DFT code", "values": {"magnetic order": "none", "net spin moment": 0.0, "spin moment of Lu": 0.0}, "volume_above_measured_percent": -6.3, "vCPU_hours": 0.14, "longest_run": "Our DFT code, PBE+D3 single point (4 atoms, 576 k-points, spin-polarised, light settings): 35 s on 4 vCPUs (AMD EPYC)"}, {"method": "rev-vdW-DF2", "program": "VASP 6.6.1", "values": {"magnetic order": "none", "net spin moment": 0.0, "spin moment of Lu": 0.0}, "volume_above_measured_percent": -5.7}, {"method": "revPBE+D3", "program": "our DFT code", "values": {"magnetic order": "none", "net spin moment": 0.0, "spin moment of Lu": 0.0}, "volume_above_measured_percent": -6.5, "vCPU_hours": 0.12, "longest_run": "Our DFT code, revPBE+D3 single point (4 atoms, 576 k-points, spin-polarised, light settings): 31 s on 4 vCPUs (Intel Xeon)"}, {"method": "rVV10", "program": "VASP 6.6.1", "values": {"magnetic order": "none", "net spin moment": 0.0, "spin moment of Lu": 0.0}, "volume_above_measured_percent": -3.3}, {"method": "vdW-DF-cx", "program": "VASP 6.6.1", "values": {"magnetic order": "none", "net spin moment": 0.0, "spin moment of Lu": 0.0}, "volume_above_measured_percent": -7.2}, {"method": "vdW-DF2", "program": "VASP 6.6.1", "values": {"magnetic order": "none", "net spin moment": 0.0, "spin moment of Lu": 0.0}, "volume_above_measured_percent": 1.3}, {"method": "vdW-DF3-opt2", "program": "VASP 6.6.1", "values": {"magnetic order": "none", "net spin moment": 0.0, "spin moment of Lu": 0.0}, "volume_above_measured_percent": -6.2}], "meta-GGAs": [{"method": "LAK", "program": "VASP 6.6.1", "values": {"magnetic order": "ferromagnetic", "net spin moment": 0.61, "spin moment of Lu": 0.34}, "volume_above_measured_percent": 2.9}, {"method": "MS2", "program": "VASP 6.6.1", "values": {"magnetic order": "none", "net spin moment": 0.0, "spin moment of Lu": 0.0}, "volume_above_measured_percent": -5.6}, {"method": "r²SCAN", "program": "our DFT code", "values": {"magnetic order": "ferromagnetic", "net spin moment": 0.58, "spin moment of Lu": 0.32}, "volume_above_measured_percent": -1.4, "vCPU_hours": 2.3, "longest_run": "Our DFT code, r²SCAN single point (4 atoms, 576 k-points, spin-polarised, light settings): 5.0 min on 4 vCPUs (Intel Xeon)"}, {"method": "r²SCAN", "program": "VASP 6.6.1", "values": {"magnetic order": "ferromagnetic", "net spin moment": 0.59, "spin moment of Lu": 0.33}, "volume_above_measured_percent": -0.2}, {"method": "r²SCAN+D3", "program": "our DFT code", "values": {"magnetic order": "ferromagnetic", "net spin moment": 0.57, "spin moment of Lu": 0.32}, "volume_above_measured_percent": -3.3, "vCPU_hours": 1.9, "longest_run": "Our DFT code, r²SCAN+D3 relaxation (4 atoms, 2,166 k-points, spin-polarised, 5 steps): 3.9 min on 16 vCPUs (AMD EPYC)"}, {"method": "r²SCAN+D4", "program": "our DFT code", "values": {"magnetic order": "ferromagnetic", "net spin moment": 0.58, "spin moment of Lu": 0.32}, "volume_above_measured_percent": -2.0, "vCPU_hours": 1.9, "longest_run": "Our DFT code, r²SCAN+D4 single point (4 atoms, 576 k-points, spin-polarised, light settings): 3.1 min on 4 vCPUs (AMD EPYC)"}, {"method": "r²SCAN+rVV10", "program": "our DFT code", "values": {"magnetic order": "ferromagnetic", "net spin moment": 0.57, "spin moment of Lu": 0.32}, "volume_above_measured_percent": -3.1, "vCPU_hours": 4.0, "longest_run": "Our DFT code, r²SCAN+rVV10 single point (4 atoms, 576 k-points, spin-polarised, light settings): 5.8 min on 4 vCPUs (Intel Xeon)"}], "hybrid functionals": [{"method": "B3LYP", "program": "our DFT code", "qualified_as": {"magnetic order": "undecided"}, "notes": ["In a magnetic alloy or element, B3LYP has several states of the d orbitals, and one of lower symmetry may lie below this one. In our tests in HSE06 one did in four of eight such metals, by 0.04 to 0.21 eV per atom. Opposed spins can themselves lower the symmetry and reach such a state, so the difference between the two orders may be off by as much."], "values": {"magnetic order": "ferromagnetic", "net spin moment": 0.58, "spin moment of Lu": 0.33}, "volume_above_measured_percent": 3.1, "vCPU_hours": 22, "longest_run": "Our DFT code, B3LYP relaxation (4 atoms, 484 k-points, spin-polarised, 4 steps): 31 min on 16 vCPUs (Intel Xeon)"}, {"method": "HSE06", "program": "our DFT code", "qualified_as": {"magnetic order": "undecided"}, "notes": ["In a magnetic alloy or element, HSE06 has several states of the d orbitals, and one of lower symmetry may lie below this one. In our tests in HSE06 one did in four of eight such metals, by 0.04 to 0.21 eV per atom. Opposed spins can themselves lower the symmetry and reach such a state, so the difference between the two orders may be off by as much."], "values": {"magnetic order": "ferromagnetic", "net spin moment": 0.63, "spin moment of Lu": 0.35}, "volume_above_measured_percent": 3.0, "vCPU_hours": 9.9, "longest_run": "Our DFT code, HSE06 relaxation (4 atoms, 484 k-points, spin-polarised, 4 steps): 13 min on 16 vCPUs (AMD EPYC)"}, {"method": "HSE06+D3", "program": "our DFT code", "qualified_as": {"magnetic order": "undecided"}, "notes": ["In a magnetic alloy or element, HSE06+D3 has several states of the d orbitals, and one of lower symmetry may lie below this one. In our tests in HSE06 one did in four of eight such metals, by 0.04 to 0.21 eV per atom. Opposed spins can themselves lower the symmetry and reach such a state, so the difference between the two orders may be off by as much."], "values": {"magnetic order": "ferromagnetic", "net spin moment": 0.64, "spin moment of Lu": 0.35}, "volume_above_measured_percent": -3.4, "vCPU_hours": 13, "longest_run": "Our DFT code, HSE06+D3 relaxation (4 atoms, 484 k-points, spin-polarised, 4 steps): 20 min on 16 vCPUs (Intel Xeon)"}, {"method": "HSEsol", "program": "our DFT code", "qualified_as": {"magnetic order": "undecided"}, "notes": ["In a magnetic alloy or element, HSEsol has several states of the d orbitals, and one of lower symmetry may lie below this one. In our tests in HSE06 one did in four of eight such metals, by 0.04 to 0.21 eV per atom. Opposed spins can themselves lower the symmetry and reach such a state, so the difference between the two orders may be off by as much."], "values": {"magnetic order": "ferromagnetic", "net spin moment": 0.62, "spin moment of Lu": 0.34}, "volume_above_measured_percent": -0.9, "vCPU_hours": 8.1, "longest_run": "Our DFT code, HSEsol relaxation (4 atoms, 484 k-points, spin-polarised, 4 steps): 8.3 min on 16 vCPUs (AMD EPYC)"}, {"method": "PBE0", "program": "our DFT code", "qualified_as": {"magnetic order": "undecided"}, "notes": ["In a magnetic alloy or element, PBE0 has several states of the d orbitals, and one of lower symmetry may lie below this one. In our tests in HSE06 one did in four of eight such metals, by 0.04 to 0.21 eV per atom. Opposed spins can themselves lower the symmetry and reach such a state, so the difference between the two orders may be off by as much."], "values": {"magnetic order": "ferromagnetic", "net spin moment": 0.67, "spin moment of Lu": 0.37}, "volume_above_measured_percent": 2.5, "vCPU_hours": 15, "longest_run": "Our DFT code, PBE0 relaxation (4 atoms, 484 k-points, spin-polarised, 4 steps): 16 min on 16 vCPUs (AMD EPYC)"}, {"method": "r²SCAN0", "program": "our DFT code", "qualified_as": {"magnetic order": "undecided"}, "notes": ["In a magnetic alloy or element, r²SCAN0 has several states of the d orbitals, and one of lower symmetry may lie below this one. In our tests in HSE06 one did in four of eight such metals, by 0.04 to 0.21 eV per atom. Opposed spins can themselves lower the symmetry and reach such a state, so the difference between the two orders may be off by as much."], "values": {"magnetic order": "ferromagnetic", "net spin moment": 0.68, "spin moment of Lu": 0.38}, "volume_above_measured_percent": 2.3, "vCPU_hours": 15, "longest_run": "Our DFT code, r²SCAN0 relaxation (4 atoms, 484 k-points, spin-polarised, 4 steps): 24 min on 16 vCPUs (AMD EPYC)"}, {"method": "r²SCANh", "program": "our DFT code", "qualified_as": {"magnetic order": "undecided"}, "notes": ["In a magnetic alloy or element, r²SCANh has several states of the d orbitals, and one of lower symmetry may lie below this one. In our tests in HSE06 one did in four of eight such metals, by 0.04 to 0.21 eV per atom. Opposed spins can themselves lower the symmetry and reach such a state, so the difference between the two orders may be off by as much."], "values": {"magnetic order": "ferromagnetic", "net spin moment": 0.66, "spin moment of Lu": 0.37}, "volume_above_measured_percent": 0.3, "vCPU_hours": 7.9, "longest_run": "Our DFT code, r²SCANh relaxation (4 atoms, 484 k-points, spin-polarised, 4 steps): 7.4 min on 16 vCPUs (AMD EPYC)"}]}, "without_a_value": [{"methods": ["revTPSS in VASP"], "why": "Our set-up doesn't run it."}]}